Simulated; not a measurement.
{"formula": "RbF", "space_group": "Fm-3m", "property": "the elastic constants, and the bulk, shear and Young's moduli", "method": {"name": "small strains, starting from the crystal as relaxed in AM05", "program": "VASP 6.6.1", "run_in": "AM05", "as_run": ["VASP strained the relaxed crystal, in AM05."], "in_general": "The cell is strained slightly along each independent direction, its atoms are relaxed, and the elastic constants are read from the stresses, in the ground state's own method and magnetic order. The moduli are Hill's means for a dense polycrystal at 0 K. They say how a perfect crystal gives at first, and nothing of when it yields or breaks. Our DFT code, VASP or ABINIT gives the forces and stresses, and our own scripts fit the constants to them. Outside our DFT code they also relax the atoms, and they correct VASP's stress for its cutoff."}, "notes": ["VASP strained the relaxed crystal, in AM05."], "structure": {"cell": {"a": 5.69}, "sites": [["Rb", "4a", 0, 0, 0], ["F", "4b", 0.5, 0.5, 0.5]], "relaxed_in": "AM05", "starting_structure": "a measured one from the Crystallography Open Database"}, "values": {"bulk_modulus_in_GPa": 24, "shear_modulus_in_GPa": 14, "Young's_modulus_in_GPa": 34}, "notes_on_the_results": {"notes": ["Elastic constants in GPa (atoms relaxed under strains of about 1%): C₁₁ = 48.0, C₁₂ = 11.8, C₄₄ = 11.3.", "A polycrystal, by Hill's mean: bulk modulus 23.9 GPa, shear modulus 13.7 GPa, Young's modulus 34.5 GPa, Poisson's ratio 0.26."]}, "run_times": {"this_calculation": ["The learned potential PET-OMat, finite-difference Hessian to precondition DFT's relaxation, 2 runs (2 atoms): 1 s each on 4 vCPUs (AMD EPYC).", "VASP, AM05 relaxation in a fixed cell for the elastic constants, 2 runs (2 atoms, 7×7×7 k-mesh, 1 step): 11 to 17 s each on 16 vCPUs (AMD EPYC).", "Together these used 7.6 vCPU-minutes."]}}